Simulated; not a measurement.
{"formula": "BaIn2F8", "space_group": "C2/m", "property": "electronic permittivity and Born charges", "method": {"name": "HSE06 perturbation theory, with the ions held, on the structure from r²SCAN", "program": "dft", "known_error": "In our tests of HSE06 on 19 crystals without moments, the electronic permittivity was typically 2% from the measured one, and at worst 35% too low."}, "notes": ["The indices and the reflectance, at normal incidence, hold well below the gap and above the vibrations, and the polarisability is by Clausius and Mossotti's relation. A single permittivity is a mean over directions, and the single index and the reflectance follow from the mean electronic permittivity. The principal indices are listed lowest first, and the birefringence is their spread.", "Tensors have x along a and y in the plane of a and b, and a Born tensor is that of the atom at its site's listed position, with a row for each direction of the field. An element's sites are numbered in the structure's order.", "The structure's stability wasn't tested in HSE06.", "The remaining notes are on the crystal's structure and ground state.", "The gap of a halide in r²SCAN is typically 25 to 35% too narrow, by our tests."], "structure": {"cell": {"a": 6.734, "b": 10.263, "c": 4.159, "beta": 98.75}, "sites": [["Ba", "2a", 0, 0, 0], ["In", "4h", 0, 0.3256, 0.5], ["F", "4g", 0, 0.2648, 0], ["F", "4i", 0.3978, 0, 0.2272], ["F", "8j", 0.1882, 0.1415, 0.5608]], "relaxed_in": "r²SCAN", "starting_structure": "a calculated one, made by putting other elements into a structure from the Materials Project or the Crystallography Open Database and relaxing it with the learned potential PET-OMat"}, "values": {"electronic_permittivity": 2.51, "refractive_index": 1.58, "principal_refractive_indices": [1.57, 1.586, 1.593], "birefringence": 0.023, "reflectance_below_the_gap": 0.051, "electronic_polarisability_Å3_per_formula_unit": 11.3, "electronic_permittivity_tensor": [[2.51, 0, -0.02], [0, 2.54, 0], [-0.02, 0, 2.47]], "born_charges_e": [{"site": "Ba", "mean": 2.71, "tensor": [[2.63, 0, 0.04], [0, 2.79, 0], [0.1, 0, 2.72]]}, {"site": "In", "mean": 3.49, "tensor": [[3.55, 0, -0.06], [0, 3.58, 0], [-0.11, 0, 3.35]]}, {"site": "F1", "mean": -1.23, "tensor": [[-0.78, 0, 0.12], [0, -1.15, 0], [0.17, 0, -1.75]]}, {"site": "F2", "mean": -1.18, "tensor": [[-1.1, 0, -0.23], [0, -1.45, 0], [-0.22, 0, -0.98]]}, {"site": "F3", "mean": -1.22, "tensor": [[-1.5, 0.02, 0.07], [0.04, -1.19, 0.03], [0.05, 0.04, -0.99]]}]}, "ground_state": {"method": "r²SCAN", "program": "dft", "energy_above_hull_meV_per_atom": 0, "magnetic_order": "none"}, "run_times": {"this_property": ["HSE06 single point (11 atoms, 24 k-points): 12 s on 16 vCPUs (Intel Xeon).", "HSE06 DFPT permittivity and Born charges with their ground state (11 atoms, 24 k-points, further k-points of its own for the field's response): 24 s on 16 vCPUs (AMD EPYC).", "Together these used 9.6 vCPU-minutes."]}}